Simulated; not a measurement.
{"formula": "Zn3Al4Cr2O12", "space_group": "C2/m", "property": "orbital make-up of the electronic states", "method": {"name": "r²SCAN+U (U = 1 eV on Cr), with Löwdin's projections of the states", "program": "our DFT code", "known_error": "In our tests on eleven compounds of Cr to Ni, VASP's U, which acts on other orbitals than our DFT code's, gave the d states 1 to 9 points more of the valence edge, in one made the lowest empty state another band's, and moved the d states' centre up by up to 0.4 eV and the anion's p down by up to 0.6 in the five where those were compared, while another choice of orbitals often changes a share by 10 to 60% of itself."}, "notes": ["Our DFT code projects the states on free atoms' orbitals, made orthogonal by Löwdin's method, and our own script averages over energy, so counts and shares are approximate.", "A shell's centre is the mean energy of the middle 80% of its filled states, over all its element's atoms, and its marks are the means around their 10% and 90% points. Its count includes its share of the bonds, so a formally empty shell has one too.", "What a shell has below the lowest energy that is counted, as in the 2s bands of N, O and F, is left out, so its count can be short.", "In our tests against measurement (in arXiv:1505.05245 and arXiv:2007.11150), r²SCAN put the d states of Zn and Cd 1.6 to 3.2 eV too high.", "Energies are from the valence-band top, and states are counted down to −12 eV, or −17 for Zn 3d. A shell may have gaps between its marks, so its centre is a mean and needn't be a level. Weight in a distant band can pull a mark far out, and the centre too.", "The U lowers the filled states of the shell that it acts on and raises the empty ones, so these figures depend on its size.", "The shares of the highest filled and the lowest empty state are means over any states that are degenerate with them. Those within 0.3 eV can differ, since a flatter band nearby can outweigh that state.", "The rest of the states lies in shells that aren't named, such as most elements' outer s, or in no orbital, as between the atoms. Most metals' empty p shells aren't projected on, so their neighbours' counts and shares take in part of that weight.", "The remaining notes are on the crystal's structure and ground state.", "In our tests on oxides, the gap in r²SCAN with a U missed measured ones by 0.5 eV on average, and was about as often too wide as too narrow.", "r²SCAN+U can choose the wrong magnetic order, or give one to a crystal that really has none."], "structure": {"cell": {"a": 19.147, "b": 5.739, "c": 8.178, "beta": 114.7}, "sites": [["Zn", "4i", 0.0836, 0, 0.7117], ["Zn", "4i", 0.2488, 0, 0.6237], ["Zn", "4i", 0.4167, 0, 0.0422], ["Al", "4e", 0.25, 0.25, 0], ["Al", "4i", 0.1669, 0, 0.1654], ["Al", "8j", 0.0846, 0.2493, 0.3321], ["Cr", "2a", 0, 0, 0], ["Cr", "2d", 0, 0.5, 0.5], ["Cr", "4i", 0.3328, 0, 0.3338], ["O", "4i", 0.0114, 0, 0.2527], ["O", "4i", 0.1584, 0, 0.3916], ["O", "4i", 0.176, 0, 0.9396], ["O", "4i", 0.3226, 0, 0.0816], ["O", "4i", 0.3434, 0, 0.5864], ["O", "4i", 0.4891, 0, 0.7328], ["O", "8j", 0.0838, 0.2668, 0.5636], ["O", "8j", 0.0865, 0.2248, 0.1015], ["O", "8j", 0.247, 0.2262, 0.2296]], "relaxed_in": "r²SCAN+U (U = 1 eV on Cr)", "starting_structure": "a calculated one from the Materials Project"}, "values": {"filled_shells": {"Zn 3d": {"electrons_per_atom": 9.9, "centre_eV": -4.77, "lower_mark_eV": -6.0, "upper_mark_eV": -2.5}, "Al 3p": {"electrons_per_atom": 0.6, "centre_eV": -4.7, "lower_mark_eV": -6.4, "upper_mark_eV": -2.5}, "Cr 3d": {"electrons_per_atom": 4.1, "centre_eV": -1.91, "lower_mark_eV": -5.7, "upper_mark_eV": -0.2}, "O 2p": {"electrons_per_atom": 5.2, "centre_eV": -3.58, "lower_mark_eV": -6.3, "upper_mark_eV": -1.5}}, "shares_within_0.3_eV_of_the_valence_band_top_percent": {"Cr 3d": 63, "O 2p": 30, "Zn 3d": 2, "Al 3p": 1, "the rest": 3}, "shares_within_0.3_eV_of_the_conduction_band_bottom_percent": {"Cr 3d": 68, "O 2p": 17, "Al 3p": 2, "the rest": 13}, "shares_of_the_highest_filled_state_percent": {"Cr 3d": 59, "O 2p": 35, "Zn 3d": 2, "Al 3p": 1, "the rest": 3}, "shares_of_the_lowest_empty_state_percent": {"Cr 3d": 70, "O 2p": 12, "Al 3p": 3, "the rest": 15}}, "ground_state": {"method": "r²SCAN+U", "program": "our DFT code", "energy_above_hull_meV_per_atom": 2, "magnetic_order": "ferrimagnetic"}, "notes_on_the_results": {"notes": ["The remaining notes are on the crystal's structure and ground state.", "Its opposed Cr moments are equal, as in an antiferromagnet, and it counts as ferrimagnetic only because no symmetry relates their sites."]}, "run_times": {"this_property": ["Our DFT code, r²SCAN+U single point with density of states (42 atoms, 100 k-points, 800-point k-mesh for the density of states, spin-polarised): 5.0 min on 16 vCPUs (AMD EPYC)."]}}